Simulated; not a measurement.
{"material": "amorphous SiSnO₄ on GaN", "family": "amorphous insulators on GaN and silicon carbide", "design": {"channel": "GaN", "host": "Sn", "guest": "Si", "share": 0.5, "nitrogen": 0}, "what": "one cell of amorphous SiSnO₄", "formula": "Sn19O76Si19", "method": "Quenched from the melt with the learned potential PET-MAD, which also gave the vibrations, and relaxed with its cell in r²SCAN (our DFT code). The gap with vibrations is from one snapshot, so its difference from the gap at rest is noisy. A gap is at Γ. It passes over one filled level for every 20 anions, and up to as many empty ones that are spread over fewer than ten atoms. The optical permittivity is from r²SCAN in VASP.", "check_against_measurements": {"summary": "Barriers for holes were compared with 18 photoemission values from three groups, mostly of simple oxides on GaN. A change of insulator within one group's values was 0.63 eV off, against 1.03 eV for predicting no change, but among the metal oxides alone it was hardly better than predicting no change. Barriers for electrons failed the same check (1.6 eV off, no better than no change), and oxynitrides, the interface's own dipole and the other properties are unchecked.", "properties": {"barrier for holes": {"bar": "missed, with an error in a change of 0.63 eV, where 0.5 was allowed and predicting no change gives 1.03", "least_change_taken_as_resolved": "0.65 eV"}}, "failed": {"barrier for electrons": "an error in a change of 1.63 eV, against a bar of 0.50 and 1.60 for predicting no change"}}, "caveats": ["The hybrid's gaps of these glasses can miss those of real films by about 2 eV either way. Silica's is 9.9 eV against a measured 8.9 (Afanas'ev and Stesmans, 2000), and MgO's barriers on GaN are 2.3 eV for holes and 0.1 for electrons, against a measured 1.2 and 2.8 (Supardan and colleagues, 2019)."], "caution": "Some of these results are doubtful; see the notes after them.", "quench_ps": 13.8, "partly_crystallised": false, "density_g_cm3": 3.88, "optical_permittivity_zz": 2.818, "gap_ev": {"r2scan": 2.752, "hse06": 3.853, "dielectric_dependent_pbe0": 5.644, "dielectric_dependent_pbe0_with_vibrations": 5.453}, "cations": {"Si": {"anions_around": 4.0, "median_bond_angstrom": 1.621}, "Sn": {"anions_around": 5.053, "median_bond_angstrom": 2.006}}, "largest_force_left_ev_angstrom": 0.036, "structure_from_learned_potential": {"lattice_angstrom": [[12.027, 0.0, 0.0], [0.0, 12.027, 0.0], [0.0, 0.0, 12.027]], "sites_fractional": [["O", 0.0467, 0.9528, 0.28], ["O", 0.0024, 0.455, 0.9689], ["O", 0.302, 0.0728, 0.0391], ["Si", 0.3331, 0.2653, 0.5444], ["O", 0.1277, 0.0919, 0.9041], ["Sn", 0.1372, 0.904, 0.7115], ["Sn", 0.7838, 0.8873, 0.3398], ["O", 0.8675, 0.0718, 0.821], ["O", 0.7586, 0.5584, 0.0921], ["O", 0.2914, 0.9577, 0.694], ["O", 0.5488, 0.0216, 0.6755], ["O", 0.2648, 0.9473, 0.2212], ["O", 0.3635, 0.7822, 0.4877], ["O", 0.5589, 0.5423, 0.2841], ["O", 0.0261, 0.5954, 0.402], ["Sn", 0.3431, 0.5388, 0.6061], ["Si", 0.5581, 0.5787, 0.4151], ["Sn", 0.97, 0.0719, 0.1768], ["O", 0.0223, 0.2033, 0.5104], ["Sn", 0.0433, 0.885, 0.449], ["O", 0.1146, 0.6499, 0.9421], ["Si", 0.9006, 0.6439, 0.4134], ["Si", 0.1866, 0.1392, 0.0159], ["Si", 0.2562, 0.3664, 0.0822], ["O", 0.7328, 0.3455, 0.284], ["O", 0.1464, 0.0075, 0.4933], ["O", 0.9035, 0.7443, 0.0111], ["O", 0.4994, 0.4453, 0.8858], ["Si", 0.5955, 0.0004, 0.1847], ["O", 0.915, 0.7806, 0.3901], ["O", 0.9554, 0.9558, 0.0468], ["O", 0.324, 0.3779, 0.6122], ["Si", 0.931, 0.4116, 0.8643], ["O", 0.2419, 0.3393, 0.2124], ["O", 0.0702, 0.0709, 0.6813], ["O", 0.2046, 0.2721, 0.0011], ["Sn", 0.2829, 0.689, 0.8679], ["O", 0.8055, 0.8029, 0.1925], ["Si", 0.0945, 0.4968, 0.4633], ["O", 0.8105, 0.3643, 0.9006], ["O", 0.7082, 0.9069, 0.4854], ["Si", 0.5193, 0.5646, 0.8085], ["O", 0.9424, 0.2095, 0.3013], ["O", 0.4928, 0.5657, 0.0699], ["O", 0.6215, 0.1252, 0.2271], ["Sn", 0.0531, 0.8145, 0.9702], ["Sn", 0.6742, 0.4675, 0.1953], ["Si", 0.2694, 0.2419, 0.3013], ["Si", 0.0834, 0.5453, 0.0264], ["O", 0.3449, 0.1491, 0.242], ["O", 0.2749, 0.5914, 0.2445], ["O", 0.1608, 0.7963, 0.3447], ["Sn", 0.3826, 0.659, 0.1425], ["O", 0.4873, 0.5319, 0.683], ["Si", 0.4947, 0.4396, 0.0228], ["Sn", 0.6777, 0.3964, 0.8124], ["O", 0.8612, 0.171, 0.0985], ["O", 0.6392, 0.4947, 0.4792], ["O", 0.2536, 0.622, 0.7202], ["O", 0.7398, 0.4172, 0.6572], ["O", 0.7598, 0.1004, 0.593], ["O", 0.8281, 0.6015, 0.3079], ["O", 0.6652, 0.9635, 0.0766], ["O", 0.0545, 0.4713, 0.5875], ["Sn", 0.4067, 0.0122, 0.5966], ["Si", 0.116, 0.1196, 0.5582], ["O", 0.7753, 0.8833, 0.8814], ["O", 0.4581, 0.9872, 0.4444], ["O", 0.6538, 0.561, 0.819], ["O", 0.3865, 0.3713, 0.0569], ["O", 0.1521, 0.1905, 0.3426], ["Sn", 0.0055, 0.1516, 0.8161], ["O", 0.1221, 0.8152, 0.1197], ["Si", 0.8623, 0.9377, 0.7981], ["O", 0.6135, 0.2526, 0.7762], ["Sn", 0.7693, 0.1971, 0.231], ["O", 0.8539, 0.6268, 0.5368], ["O", 0.1149, 0.121, 0.1261], ["Sn", 0.6138, 0.1677, 0.6361], ["O", 0.9044, 0.9786, 0.4737], ["O", 0.8248, 0.0257, 0.2576], ["O", 0.6176, 0.9055, 0.2849], ["O", 0.315, 0.7378, 0.0207], ["O", 0.0005, 0.3097, 0.8032], ["Sn", 0.8759, 0.6505, 0.1532], ["O", 0.4354, 0.183, 0.5826], ["O", 0.8346, 0.9086, 0.6711], ["Si", 0.3434, 0.04, 0.1641], ["O", 0.8407, 0.3941, 0.486], ["Sn", 0.5009, 0.8365, 0.3978], ["O", 0.4483, 0.6665, 0.8544], ["O", 0.203, 0.4856, 0.0485], ["O", 0.6032, 0.3802, 0.0728], ["O", 0.9922, 0.8897, 0.8206], ["O", 0.0745, 0.812, 0.594], ["Sn", 0.803, 0.8867, 0.0421], ["Si", 0.7981, 0.9775, 0.5609], ["Sn", 0.2931, 0.6796, 0.3809], ["Si", 0.1523, 0.8775, 0.2322], ["O", 0.6374, 0.2783, 0.5156], ["Si", 0.0394, 0.2542, 0.3844], ["O", 0.4654, 0.9879, 0.1555], ["O", 0.9184, 0.5118, 0.7762], ["O", 0.4155, 0.7589, 0.2713], ["O", 0.2192, 0.5554, 0.4786], ["O", 0.4273, 0.5685, 0.4571], ["O", 0.026, 0.5865, 0.1401], ["O", 0.0773, 0.3845, 0.389], ["Si", 0.7102, 0.389, 0.5222], ["O", 0.1869, 0.8306, 0.855], ["O", 0.3337, 0.2873, 0.411], ["Sn", 0.8947, 0.4888, 0.6171], ["O", 0.5991, 0.7072, 0.427], ["O", 0.2293, 0.186, 0.5815]]}, "structure_after_r2scan": {"lattice_angstrom": [[12.178, -0.006, 0.135], [-0.006, 11.841, -0.197], [0.135, -0.197, 11.892]], "sites_fractional": [["O", 0.0506, 0.9555, 0.2857], ["O", 0.0116, 0.4518, 0.9648], ["O", 0.3044, 0.063, 0.035], ["Si", 0.3291, 0.2775, 0.5511], ["O", 0.1262, 0.0817, 0.903], ["Sn", 0.1362, 0.9078, 0.718], ["Sn", 0.7758, 0.8793, 0.3395], ["O", 0.8686, 0.0645, 0.8358], ["O", 0.7682, 0.5514, 0.0786], ["O", 0.2878, 0.9629, 0.7016], ["O", 0.5411, 0.0268, 0.6804], ["O", 0.2673, 0.9418, 0.2185], ["O", 0.3631, 0.7475, 0.5043], ["O", 0.5707, 0.5384, 0.268], ["O", 0.0335, 0.6075, 0.4094], ["Sn", 0.3573, 0.5609, 0.5932], ["Si", 0.5634, 0.5662, 0.403], ["Sn", 0.9727, 0.066, 0.1812], ["O", 0.0223, 0.2109, 0.5136], ["Sn", 0.0431, 0.8969, 0.4548], ["O", 0.1244, 0.6472, 0.9407], ["Si", 0.9068, 0.6503, 0.417], ["Si", 0.1893, 0.1281, 0.0149], ["Si", 0.2613, 0.361, 0.0792], ["O", 0.7225, 0.3432, 0.2446], ["O", 0.153, 0.0187, 0.4941], ["O", 0.909, 0.7307, 0.0108], ["O", 0.4448, 0.4777, 0.8659], ["Si", 0.5935, 0.9909, 0.1904], ["O", 0.9144, 0.7892, 0.3957], ["O", 0.9551, 0.9448, 0.0511], ["O", 0.3361, 0.3967, 0.6142], ["Si", 0.936, 0.411, 0.8626], ["O", 0.2482, 0.3413, 0.2118], ["O", 0.0681, 0.0745, 0.6847], ["O", 0.2066, 0.2626, 0.0016], ["Sn", 0.2899, 0.7004, 0.864], ["O", 0.802, 0.7894, 0.1938], ["Si", 0.0941, 0.502, 0.4662], ["O", 0.8185, 0.3612, 0.9046], ["O", 0.7158, 0.9163, 0.4901], ["Si", 0.5122, 0.5835, 0.7999], ["O", 0.9394, 0.2094, 0.3033], ["O", 0.4907, 0.5625, 0.0696], ["O", 0.6236, 0.1178, 0.2345], ["Sn", 0.0539, 0.8091, 0.9726], ["Sn", 0.6617, 0.4598, 0.1545], ["Si", 0.267, 0.2436, 0.302], ["Si", 0.0937, 0.5419, 0.0235], ["O", 0.3429, 0.1476, 0.2407], ["O", 0.2685, 0.5915, 0.2346], ["O", 0.1636, 0.8007, 0.3496], ["Sn", 0.3793, 0.6624, 0.1395], ["O", 0.5013, 0.5639, 0.6666], ["Si", 0.4762, 0.4475, 0.9921], ["Sn", 0.6833, 0.4024, 0.8308], ["O", 0.8663, 0.1586, 0.0967], ["O", 0.6438, 0.4867, 0.4692], ["O", 0.2609, 0.6325, 0.7153], ["O", 0.7323, 0.4292, 0.6652], ["O", 0.7595, 0.1047, 0.6169], ["O", 0.8415, 0.5988, 0.3106], ["O", 0.6685, 0.9501, 0.0837], ["O", 0.0502, 0.4773, 0.5903], ["Sn", 0.4006, 0.022, 0.605], ["Si", 0.1155, 0.1308, 0.5644], ["O", 0.7781, 0.8687, 0.8837], ["O", 0.4415, 0.9696, 0.4526], ["O", 0.6368, 0.5619, 0.8402], ["O", 0.3911, 0.3623, 0.0482], ["O", 0.1477, 0.1946, 0.338], ["Sn", 0.0026, 0.1487, 0.8263], ["O", 0.1191, 0.8094, 0.1237], ["Si", 0.8641, 0.9289, 0.8026], ["O", 0.6053, 0.2649, 0.7873], ["Sn", 0.7705, 0.1879, 0.2286], ["O", 0.855, 0.6296, 0.5396], ["O", 0.1171, 0.1095, 0.126], ["Sn", 0.6118, 0.1717, 0.6483], ["O", 0.9145, 0.9965, 0.4914], ["O", 0.8275, 0.0189, 0.2652], ["O", 0.6111, 0.8976, 0.2921], ["O", 0.3183, 0.7461, 0.0219], ["O", 0.0014, 0.3058, 0.7957], ["Sn", 0.8828, 0.6374, 0.1535], ["O", 0.4269, 0.1892, 0.5858], ["O", 0.8351, 0.9052, 0.6739], ["Si", 0.3452, 0.0347, 0.1612], ["O", 0.837, 0.3851, 0.4924], ["Sn", 0.4957, 0.821, 0.408], ["O", 0.4538, 0.6994, 0.8429], ["O", 0.2112, 0.4805, 0.042], ["O", 0.6003, 0.3931, 0.0043], ["O", 0.9922, 0.8813, 0.8214], ["O", 0.0811, 0.817, 0.5924], ["Sn", 0.805, 0.8721, 0.0447], ["Si", 0.8043, 0.9847, 0.5702], ["Sn", 0.2813, 0.6767, 0.3772], ["Si", 0.1538, 0.8765, 0.2345], ["O", 0.6357, 0.275, 0.5234], ["Si", 0.0357, 0.2574, 0.3858], ["O", 0.4669, 0.9835, 0.1549], ["O", 0.915, 0.5124, 0.7794], ["O", 0.4094, 0.7578, 0.2769], ["O", 0.2203, 0.552, 0.4755], ["O", 0.4338, 0.5501, 0.4368], ["O", 0.0343, 0.5814, 0.1407], ["O", 0.0695, 0.3906, 0.3865], ["Si", 0.7073, 0.3882, 0.5302], ["O", 0.1878, 0.8376, 0.8615], ["O", 0.326, 0.2891, 0.415], ["Sn", 0.891, 0.4906, 0.6181], ["O", 0.602, 0.6991, 0.4236], ["O", 0.2208, 0.2071, 0.5945]]}, "notes_on_the_results": {"known_limit": "Against 12 measured cases on GaN and SiC, ten of this method's conduction edges were within about 0.8 eV, as often high as low. MgO's was about 3 eV too low, and that of an oxide of Al and Ti 1.5 eV too high. So a change in the barrier for electrons between insulators was no better than predicting none. "}, "run_times": ["r²SCAN and HSE06 on the channel's crystal in our DFT code (4 atoms): 11 s on 16 vCPUs (Intel Xeon).", "melt, quench and vibrations of the glass with PET-MAD, 6 runs (114 atoms): 2,376 to 2,597 s each on 4 vCPUs (AMD EPYC).", "r²SCAN relaxation of the glass in our DFT code, 6 runs (114 atoms): 171 to 1,532 s each on 16 vCPUs (AMD EPYC, Intel Xeon).", "levels of the glass in our DFT code, once with HSE06 and twice with dielectric-dependent PBE0, 6 runs (114 atoms): 334 to 746 s each on 16 vCPUs (AMD EPYC, Intel Xeon).", "melt and quench of the insulator on the channel with PET-MAD, 10 runs (297 atoms): 1,121 to 2,163 s each on 16 vCPUs (AMD EPYC, Intel Xeon).", "r²SCAN relaxation of the stack in our DFT code, 10 runs (387 atoms): 401 to 1,126 s each on 16 vCPUs (AMD EPYC, Intel Xeon)."]}